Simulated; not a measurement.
{"formula": "Hf4PdGa", "space_group": "P4/mcc", "property": "Bader charges", "method": {"name": "r²SCAN, with Bader's analysis of the density", "program": "our DFT code", "known_error": "In our tests on over 100 crystals, our DFT code's and VASP's mean charges of an element differed by 0.01 e in the median, and by about 0.3 e at most, in perchlorates, where our DFT code's match a calculation with all the electrons."}, "notes": ["A Bader charge is not an oxidation state: in a salt it's usually smaller, and in an alloy it also counts how the atoms share the space.", "Our own script averages the atoms' charges, and gives any maximum of the density on a bond between two like atoms of a non-metal or metalloid to those atoms.", "Electrons between the atoms, as in an electride, count as an atom's unless the density has a maximum there.", "The values leave out spin–orbit coupling."], "caution": "The crystal's structure or ground state is in some doubt; see the notes after the results.", "structure": {"cell": {"a": 6.652, "c": 5.313}, "sites": [["Hf", "8m", 0.1567, 0.3432, 0], ["Pd", "2a", 0, 0, 0.25], ["Ga", "2c", 0.5, 0.5, 0.25]], "relaxed_in": "r²SCAN", "starting_structure": "a calculated one from the Alexandria database"}, "values": {"mean_charges_e": {"Hf": 0.8, "Pd": -1.64, "Ga": -1.58}, "mean_basin_volumes_Å3": {"Hf": 18.7, "Pd": 21.6, "Ga": 21.1}}, "ground_state": {"method": "r²SCAN", "program": "our DFT code", "energy_above_hull_meV_per_atom": 37, "magnetic_order": "antiferromagnetic"}, "notes_on_the_results": {"notes": ["The remaining notes are on the crystal's structure and ground state.", "Only some starts reach its moments, and DFT often gives such a metal moments that the real one lacks, so this one's may not be real."]}, "run_times": {"this_property": ["Our DFT code, r²SCAN single point with Bader charges (24 atoms, 192 k-points, spin-polarised): 3.0 min on 16 vCPUs (Intel Xeon)."]}}